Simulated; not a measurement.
{"formula": "Ba4Mg3Au", "space_group": "P4/mmm", "property": "relaxed structure and formation energy", "method": {"name": "r²SCAN", "program": "dft", "known_error": "On alloys and other crystals with few anions or none in our tests, it missed measured formation enthalpies by 0.05 eV per atom and volumes by 1.5% on average. Its competing phases and elements may have used any of our builds. Put on one zero, their energies agreed within 0.13 meV per atom in nine of ten, but about one magnetic run in fifty ended in another state."}, "notes": ["A learned potential took the relaxation's first steps, and DFT finished it. No distortion of lower symmetry was looked for, except any that an order of spins or orbitals brings, so the crystal may be unstable against one.", "The values with spin–orbit coupling rest on a further run, with no atom moved. All the others leave it out.", "The hull is built from a list of measured and predicted phases of these elements, in the same method. Most of those were relaxed by a learned potential and then loosely by DFT, which in a few left the potential's cell as it was.", "In our tests the cohesive energies of 22 transition metals missed by 0.4 eV per atom on average, and a compound carries its elements' errors in proportion.", "The states at the Fermi level are averaged over about 0.1 eV.", "A label such as Ba1 counts that element's sites, in the structure's order.", "The formation energy is relative to bcc Ba, hcp Mg and fcc Au.", "Our list of phases has no other structure of this formula, so none was compared."], "structure": {"cell": {"a": 4.196, "c": 17.671}, "sites": [["Ba", "2g", 0, 0, 0.1296], ["Ba", "2g", 0, 0, 0.3938], ["Mg", "1c", 0.5, 0.5, 0], ["Mg", "2h", 0.5, 0.5, 0.2587], ["Au", "1d", 0.5, 0.5, 0.5]], "relaxed_in": "r²SCAN", "before_relaxation": {"source": "a calculated one from the Alexandria database", "space_group": "P4/mmm", "cell": {"a": 4.195, "c": 17.766}, "sites": [["Ba", "2g", 0, 0, 0.129], ["Ba", "2g", 0, 0, 0.392], ["Mg", "1c", 0.5, 0.5, 0], ["Mg", "2h", 0.5, 0.5, 0.2573], ["Au", "1d", 0.5, 0.5, 0.5]]}}, "values": {"formation_energy_eV_per_atom": -0.215, "energy_above_hull_meV_per_atom": 55, "cohesive_energy_eV_per_atom": 2.3, "band_gap_eV": 0.0, "states_at_fermi_level_per_eV_per_atom": 0.95, "unenhanced_sommerfeld_coefficient_mJ_per_K2_per_mol_of_atoms": 2.25, "density_g_per_cm3": 4.37, "volume_Å3_per_atom": 38.89, "magnetic_order": "none", "formation_energy_with_spin_orbit_eV_per_atom": -0.213, "band_gap_with_spin_orbit_eV": 0.0, "states_at_fermi_level_with_spin_orbit_per_eV_per_atom": 0.94, "dimensions_of_bonding": 3, "is_polar": false, "nearest_neighbours_Å": {"Ba–Au": 3.51, "Ba–Mg": 3.74}, "neighbours": {"Ba1": "8 Mg (4 at 3.74 and 4 at 3.75 Å) and 4 Ba at 4.20 Å", "Ba2": "4 Au at 3.51 Å, 5 Ba (1 at 3.75 and 4 at 4.20 Å) and 4 Mg at 3.81 Å", "Mg1": "8 Ba at 3.75 Å", "Mg2": "8 Ba (4 at 3.74 and 4 at 3.81 Å)", "Au": "8 Ba at 3.51 Å [cube]"}, "lowest_mixture_of_other_formulas": [{"formula": "BaMg2", "space_group": "P6_3/mmc", "share_of_atoms": 0.5, "formation_energy_eV_per_atom": -0.097, "structure_is_from": "the Materials Project"}, {"formula": "Ba3Au", "space_group": "P6_322", "share_of_atoms": 0.417, "formation_energy_eV_per_atom": -0.436, "structure_is_from": "our own calculations"}, {"formula": "BaMg2Au", "space_group": "Cmcm", "share_of_atoms": 0.083, "formation_energy_eV_per_atom": -0.483, "structure_is_from": "OQMD"}], "energy_above_that_mixture_meV_per_atom": 55}, "notes_on_the_results": {"notes": ["No moments survive from a start with parallel spins."]}, "run_times": {"relaxation_and_ground_state": ["The learned potential PET-MAD, first guess at the structure, which DFT may not use (8 atoms): 8 s on 4 vCPUs (Intel Xeon).", "r²SCAN single point, 3 runs (8 atoms): from 9 s (98 k-points, light settings) to 23 s (32 k-points, spin-polarised) on 4 vCPUs (AMD EPYC), summing to 47 s.", "r²SCAN relaxation, 2 runs (8 atoms, 5 steps): 11 s (243 k-points) and 14 s (288 k-points) on 16 vCPUs (AMD EPYC).", "r²SCAN single point with band energies (8 atoms, 196 k-points, bands at 100 k-points): 10 s on 16 vCPUs (AMD EPYC).", "r²SCAN single point with density of states (8 atoms, 98 k-points, 784-point k-mesh for the density of states): 23 s on 4 vCPUs (AMD EPYC).", "r²SCAN+SOC single point with density of states (8 atoms, 98 k-points, 784-point k-mesh for the density of states): 21 s on 16 vCPUs (AMD EPYC).", "Together these used 20 vCPU-minutes."]}}